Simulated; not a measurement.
{"formula": "Mg2SbO2(AsO4)", "space_group": "Cmcm", "property": "dielectric response", "method": {"name": "r²SCAN perturbation theory, at 0 K", "program": "dft", "known_error": "In our tests against measurements, in r²SCAN, electronic permittivities of main-group and closed-shell compounds were typically 4% too high (65 crystals), and static ones under 20 were 4% off (85, mostly measured at room temperature)."}, "notes": ["The indices and the reflectance, at normal incidence, hold well below the gap and above the vibrations, and the polarisability is by Clausius and Mossotti's relation. A single permittivity is a mean over directions, and the single index and the reflectance follow from the mean electronic permittivity. The principal indices are listed lowest first, and the birefringence is their spread.", "Tensors have x along a and y in the plane of a and b, and a Born tensor is that of the atom at its site's listed position, with a row for each direction of the field. An element's sites are numbered in the structure's order.", "The listed frequencies are harmonic, at Γ and transverse, with each degenerate set given once. Stability away from Γ wasn't calculated.", "The values leave out spin–orbit coupling.", "The remaining notes are on the crystal's structure and ground state.", "The gap in r²SCAN is typically 20 to 30% too narrow, by our tests."], "caution": "Some of these results are doubtful; see the notes after them.", "structure": {"cell": {"a": 7.891, "b": 12.325, "c": 5.33}, "sites": [["Mg", "8g", 0.1937, 0.0949, 0.25], ["Sb", "4c", 0, 0.4168, 0.25], ["As", "4c", 0, 0.8005, 0.25], ["O", "8e", 0.3378, 0, 0], ["O", "8f", 0, 0.1158, 0.0033], ["O", "8g", 0.1758, 0.7269, 0.25]], "relaxed_in": "r²SCAN", "starting_structure": "a calculated one from the Open Quantum Materials Database"}, "values": {"static_permittivity": 13.7, "electronic_permittivity": 3.31, "ionic_permittivity": 10.4, "refractive_index": 1.82, "principal_refractive_indices": [1.777, 1.777, 1.905], "birefringence": 0.128, "reflectance_below_the_gap": 0.085, "electronic_polarisability_Å3_per_formula_unit": 13.5, "static_permittivity_tensor": [[14.8, 0, 0], [0, 7.23, 0], [0, 0, 19.1]], "electronic_permittivity_tensor": [[3.16, 0, 0], [0, 3.16, 0], [0, 0, 3.63]], "born_charges_e": [{"site": "Mg", "mean": 2.21, "tensor": [[2.43, -0.19, 0], [-0.27, 2.1, 0], [0, 0, 2.12]]}, {"site": "Sb", "mean": 3.21, "tensor": [[2.39, 0, 0], [0, 2.7, 0], [0, 0, 4.55]]}, {"site": "As", "mean": 3.39, "tensor": [[3.3, 0, 0], [0, 3.36, 0], [0, 0, 3.51]]}, {"site": "O1", "mean": -2.01, "tensor": [[-1.68, 0, 0], [0, -1.67, 0.37], [0, 1.17, -2.67]]}, {"site": "O2", "mean": -1.79, "tensor": [[-1.61, 0, 0], [0, -1.62, 0.45], [0, 0.57, -2.13]]}, {"site": "O3", "mean": -1.72, "tensor": [[-1.99, 0.35, 0], [0.36, -1.83, 0], [0, 0, -1.34]]}], "infrared_active_frequencies_cm-1": [53, 62, 94, 124, 174, 254, 285, 300, 308, 322, 330, 385, 389, 402, 406, 433, 501, 536, 604, 777, 866, 942, 964], "permittivity_that_each_adds": [2.89, 2.61, 0.02, 0.17, 0.04, 0.02, 0.0, 2.11, 0.06, 0.0, 0.88, 0.26, 0.0, 0.07, 0.03, 0.71, 0.12, 0.06, 0.03, 0.15, 0.04, 0.07, 0.04], "other_optical_frequencies_cm-1": [4, 88, 111, 131, 143, 150, 165, 181, 200, 212, 249, 263, 281, 290, 304, 330, 341, 351, 355, 369, 395, 401, 405, 441, 447, 477, 515, 532, 554, 585, 800, 875, 947, 957], "highest_polar_longitudinal_frequency_cm-1": 989}, "ground_state": {"method": "r²SCAN", "program": "dft", "energy_above_hull_meV_per_atom": 36, "magnetic_order": "none"}, "notes_on_the_results": {"notes": ["Of the 10.4 that the ions add to the mean permittivity, 2.89 comes from the vibration at 53 cm⁻¹ (kinetic energy 68% O, 17% Sb and 14% As), 2.61 from that at 62 cm⁻¹ (75% O and 17% Sb) and 2.11 from that at 300 cm⁻¹ (83% O and 11% As). The polar vibrations' mean frequency, weighted by what each adds and taken over inverse squares, is 77 cm⁻¹.", "The lowest optical vibration's kinetic energy is 75% O and 11% Mg, and the highest one's 92% O.", "The lowest frequency is too near zero to tell whether the crystal would distort, since for such a vibration a real one under 20 cm⁻¹ can't be told from an imaginary one.", "The structure's symmetry forbids piezoelectricity."]}, "run_times": {"this_property": ["r²SCAN DFPT Γ-point phonons, permittivity and Born charges with their ground state (20 atoms, 48 k-points, further k-points of its own for the field's response): 55 s on 16 vCPUs (Intel Xeon)."]}}